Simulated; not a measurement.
{"formula": "C32H20Cu2Mo4N4O17", "space_group": "P-1", "property": "relaxed structure and formation energy", "method": {"name": "r²SCAN+rVV10", "program": "dft", "known_error": "On molecular and organic crystals with hydrogen in our tests, none with a Hubbard U, it put 14 formation energies 0.1 eV per atom below their measured enthalpies, and made volumes 5% too small, on average. Its competing phases and elements may have used any of our builds. Put on one zero, their energies agreed within 0.13 meV per atom in nine of ten, but about one magnetic run in fifty ended in another state."}, "notes": ["The hull is built from a list of measured and predicted phases of these elements, in the same method. Most of those were relaxed by a learned potential and then loosely by DFT, which in a few left the potential's cell as it was.", "In our tests the cohesive energies of 22 transition metals missed by 0.4 eV per atom on average, and a compound carries its elements' errors in proportion.", "The formation energy leaves out zero-point energy, which matters with so much hydrogen.", "An organic compound can lie far above the hull and still keep, since its bonds change only over high barriers.", "The groups are judged by their atoms' distances, and leave out bonds to metals.", "A label such as N1 counts that element's sites, in the structure's order.", "Our list of phases has no other structure of this formula, so none was compared.", "r²SCAN binds monovalent Cu in oxides too weakly against divalent Cu and the metal, by about 0.1 eV for each Cu atom in our test against measurement. So it makes Cu₂O unstable against CuO and Cu, though the real one is stable.", "Without a U, the gap in r²SCAN+rVV10 of a compound with moments on an open d shell can be several times too narrow.", "r²SCAN+rVV10 can choose the wrong magnetic order, or give one to a crystal that really has none."], "caution": "Some of these results are doubtful; see the notes after them.", "structure": {"cell": {"a": 7.386, "b": 10.142, "c": 11.393, "alpha": 78.69, "beta": 87.56, "gamma": 84.25}, "sites": [["N", "2i", 0.1284, 0.4811, 0.6678], ["N", "2i", 0.1703, 0.2618, 0.5741], ["H", "2i", 0.0533, 0.5735, 0.8096], ["H", "2i", 0.1556, 0.7953, 0.7112], ["H", "2i", 0.1508, 0.0589, 0.595], ["H", "2i", 0.2031, 0.4202, 0.0763], ["H", "2i", 0.2878, 0.8221, 0.5013], ["H", "2i", 0.3091, 0.0429, 0.3956], ["H", "2i", 0.4016, 0.709, 0.3295], ["H", "2i", 0.4181, 0.2474, 0.2702], ["H", "2i", 0.4591, 0.5, 0.2494], ["H", "2i", 0.4417, 0.2625, 0.0113], ["Cu", "2i", 0.0631, 0.294, 0.7335], ["Mo", "2i", 0.1333, 0.9958, 0.1384], ["Mo", "2i", 0.4355, 0.0533, 0.8599], ["C", "2i", 0.1129, 0.5878, 0.72], ["C", "2i", 0.17, 0.7128, 0.6629], ["C", "2i", 0.2, 0.146, 0.5359], ["C", "2i", 0.2048, 0.4932, 0.5565], ["C", "2i", 0.2283, 0.686, 0.0881], ["C", "2i", 0.2307, 0.3742, 0.507], ["C", "2i", 0.2428, 0.7268, 0.5483], ["C", "2i", 0.2648, 0.6146, 0.492], ["C", "2i", 0.2892, 0.1379, 0.4263], ["C", "2i", 0.3219, 0.3758, 0.3956], ["C", "2i", 0.3325, 0.4558, 0.0426], ["C", "2i", 0.3492, 0.2524, 0.3555], ["C", "2i", 0.3539, 0.6152, 0.3782], ["C", "2i", 0.3636, 0.5904, 0.037], ["C", "2i", 0.3844, 0.4997, 0.3333], ["C", "2i", 0.4679, 0.3663, 0.0065], ["O", "1a", 0, 0, 0], ["O", "2i", -0.0109, 0.1169, 0.7583], ["O", "2i", 0.0729, 0.1512, 0.1697], ["O", "2i", 0.0819, 0.6417, 0.136], ["O", "2i", 0.2747, 0.8024, 0.0844], ["O", "2i", 0.3315, 0.2137, 0.8045], ["O", "2i", 0.317, 0.939, 0.8132], ["O", "2i", 0.3533, 0.9497, 0.2372], ["O", "2i", 0.3547, 0.0506, 0.0257]], "relaxed_in": "r²SCAN+rVV10", "before_relaxation": {"source": "a measured one from the Crystallography Open Database", "space_group": "P-1", "cell": {"a": 7.459, "b": 10.251, "c": 11.624, "alpha": 78.6, "beta": 85.53, "gamma": 83.15}, "sites": [["N", "2i", 0.1355, 0.4772, 0.6696], ["N", "2i", 0.1773, 0.2596, 0.5767], ["H", "2i", 0.069, 0.5759, 0.7967], ["H", "2i", 0.1627, 0.7792, 0.7002], ["H", "2i", 0.1694, 0.0687, 0.5828], ["H", "2i", 0.2165, 0.4332, 0.0619], ["H", "2i", 0.2765, 0.8031, 0.5087], ["H", "2i", 0.3036, 0.0601, 0.3977], ["H", "2i", 0.3851, 0.6908, 0.3334], ["H", "2i", 0.3977, 0.2493, 0.2804], ["H", "2i", 0.4366, 0.5007, 0.2581], ["H", "2i", 0.4433, 0.283, 0.0015], ["Cu", "2i", 0.0713, 0.2904, 0.7363], ["Mo", "2i", 0.1265, 0.9954, 0.1349], ["Mo", "2i", 0.4456, 0.0489, 0.8617], ["C", "2i", 0.1188, 0.5833, 0.7201], ["C", "2i", 0.1739, 0.707, 0.6617], ["C", "2i", 0.2054, 0.1466, 0.5358], ["C", "2i", 0.2104, 0.4901, 0.5578], ["C", "2i", 0.2253, 0.6875, 0.0882], ["C", "2i", 0.2352, 0.3717, 0.5076], ["C", "2i", 0.2438, 0.7207, 0.5486], ["C", "2i", 0.266, 0.61, 0.4924], ["C", "2i", 0.2875, 0.1408, 0.4242], ["C", "2i", 0.319, 0.3739, 0.3958], ["C", "2i", 0.3303, 0.4602, 0.0374], ["C", "2i", 0.3435, 0.2528, 0.3547], ["C", "2i", 0.3496, 0.6112, 0.3777], ["C", "2i", 0.3641, 0.5905, 0.0375], ["C", "2i", 0.378, 0.4981, 0.332], ["C", "2i", 0.4663, 0.3704, 0.0006], ["O", "1a", 0, 0, 0], ["O", "2i", 0.0009, 0.1122, 0.763], ["O", "2i", 0.0617, 0.149, 0.1648], ["O", "2i", 0.0796, 0.6439, 0.1366], ["O", "2i", 0.2695, 0.8017, 0.0835], ["O", "2i", 0.3371, 0.2057, 0.8059], ["O", "2i", 0.338, 0.9339, 0.8164], ["O", "2i", 0.3397, 0.9505, 0.2334], ["O", "2i", 0.3514, 0.0477, 0.0244]]}}, "values": {"formation_energy_eV_per_atom": -0.537, "energy_above_hull_meV_per_atom": 191, "cohesive_energy_eV_per_atom": 5.52, "band_gap_eV": 1.73, "gap_is_direct": false, "least_direct_gap_eV": 1.85, "density_g_per_cm3": 2.48, "volume_Å3_per_atom": 10.54, "magnetic_order": "ferromagnetic", "kind_of_order_is_decided_in_this_method": false, "net_moment_μB_per_formula_unit": 2.0, "covalent_groups_of_non_metals_per_formula_unit": {"C12H8N2": 2, "C8H4O4": 1}, "dimensions_of_bonding": 2, "is_polar": false, "nearest_neighbours_Å": {"H–C": 1.08, "C–O": 1.25, "N–C": 1.33, "C–C": 1.36, "Mo–O": 1.7, "Cu–O": 1.89}, "neighbours": {"N1 and N2": "2 C at 1.33 to 1.35 Å (119° apart) and 1 Cu at 2.00 to 2.02 Å", "H1, H2, H3, H4, H5, H6, H7, H8, H9 and H10": "1 C at 1.08 to 1.09 Å", "Cu": "3 O (1 at 1.89, 1 at 1.97 and 1 at 2.19 Å) and 2 N at 2.00 and 2.02 Å [CuO₃N₂ square pyramid]", "Mo1": "6 O at 1.70 to 2.31 Å [MoO₆ octahedron, uneven bonds, angles 72 to 106°]", "Mo2": "5 O at 1.70 to 2.13 Å [distorted MoO₅ square pyramid]", "C1 and C3": "1 H at 1.08 Å, 1 N at 1.33 Å and 1 C at 1.40 Å (N–C–C 122°)", "C2, C7, C9, C11, C12, C13, C15 and C16": "1 H at 1.08 to 1.09 Å and 2 C at 1.36 to 1.43 Å (C–C–C 119 to 121°)", "C4 and C6": "1 N at 1.35 Å and 2 C at 1.41 to 1.42 Å", "C5": "2 O at 1.25 and 1.27 Å (126° apart) and 1 C at 1.50 Å", "C8, C10 and C14": "3 C at 1.40 to 1.50 Å", "O1": "2 Mo at 1.89 Å (180° apart)", "O2": "1 Mo at 1.76 Å and 1 Cu at 1.89 Å (Mo–O–Cu 141°)", "O3 and O7": "1 Mo at 1.70 Å", "O4": "1 C at 1.27 Å and 1 Cu at 1.97 Å (C–O–Cu 127°)", "O5": "1 C at 1.25 Å and 1 Mo at 2.31 Å (C–O–Mo 134°)", "O6": "1 Mo at 1.74 Å and 1 Cu at 2.19 Å (Mo–O–Cu 135°)", "O8": "2 Mo at 1.88 and 1.98 Å (111° apart)", "O9": "3 Mo (1 at 1.95, 1 at 2.09 and 1 at 2.13 Å)"}, "shortest_distances_of_other_pairs_Å": {"Mo–Mo": 3.17, "Cu–Mo": 3.44}, "lowest_mixture_of_other_formulas": [{"formula": "C", "share_of_atoms": 0.38}, {"formula": "NH4HCO3", "space_group": "Pccn", "share_of_atoms": 0.253, "formation_energy_eV_per_atom": -0.965, "structure_is_from": "the Materials Project"}, {"formula": "(NH4)2MoO4", "space_group": "P2_1/c", "share_of_atoms": 0.19, "formation_energy_eV_per_atom": -1.036, "structure_is_from": "the Materials Project"}, {"formula": "MoO2", "space_group": "P2_1/c", "share_of_atoms": 0.114, "formation_energy_eV_per_atom": -2.156, "structure_is_from": "the Materials Project"}, {"formula": "H2O", "space_group": "R-3", "share_of_atoms": 0.038, "formation_energy_eV_per_atom": -1.067, "structure_is_from": "the Materials Project"}, {"formula": "Cu", "share_of_atoms": 0.025}], "energy_above_that_mixture_meV_per_atom": 191}, "measured": ["Measured at 298 K: a = 7.459 Å, b = 10.251 Å, c = 11.624 Å, α = 78.60°, β = 85.53° and γ = 83.15° (Acta Crystallographica C, 2006; COD 2015347). The relaxed volume is 3.6% smaller. In the measured cell, the relaxed fractional coordinates put every atom but H within 0.17 Å of its measured place, and every H within 0.24 Å. A measured place of H is often rough, above all where it was found with X-rays, which hardly see H and put it too near the atom that it is bonded to."], "notes_on_the_results": {"notes": ["DFT reaches this structure both by itself and after a learned potential has taken the relaxation's first steps. No distortion of lower symmetry was looked for, except any that an order of spins or orbitals brings, so the crystal may be unstable against one.", "The lowest orders that were compared lie within 1 meV per magnetic atom of each other, so in this method the crystal would order only below about 10 K, if at all, unless other pairs of spins couple more strongly.", "Through its 2 N and 3 O, Cu shares corners with 2 Mo. Through its 6 O, Mo1 shares an edge with 1 Mo, and corners with 1 Cu and 2 Mo (Mo–O–Mo 139 to 180°). Through its 5 O, Mo2 shares edges with 2 Mo, and corners with 1 Cu and 1 Mo (Mo–O–Mo 139°). That count leaves out C.", "The strongest bonds, judged by their lengths, form layers, and the shortest contact between those is H–O at 2.19 Å. Between atoms other than H it is C–O at 3.14 Å.", "The formation energy is relative to N₂ molecules, H₂ molecules, fcc Cu, bcc Mo, graphite and O₂ molecules.", "The magnetic order is undecided, since the lowest states are too close to rank with confidence.", "The gap depends on the order: in r²SCAN+rVV10 and on the same k-points, another state, with opposed spins and no net moment, has a gap that is 0.07 eV wider.", "The band gap runs from the top of the valence bands at the zone-boundary point k = (0.5, 0, 0) in the majority spin to the bottom of the conduction bands at the zone-boundary point k = (0.5, 0.5, 0.5) in the other. The least direct gap within one spin lies at a point near k = (0.5, 0, 0.22). Here k is in the reciprocal axes of the conventional cell."]}, "run_times": {"relaxation_and_ground_state": ["The learned potential PET-MAD, first guess at the structure, which DFT may not use (79 atoms): 54 s on 4 vCPUs (AMD EPYC).", "r²SCAN+rVV10 single point, 23 runs: from 10 s (79 atoms, 8 k-points, light settings) to 51 s (158 atoms, 6 k-points, spin-polarised, light settings) on 16 vCPUs (AMD EPYC), summing to 11 min.", "r²SCAN+rVV10 relaxation, 4 runs (79 atoms, spin-polarised): from 52 s to 2.3 min (both of those: 60 k-points, 2 steps) on 16 vCPUs (AMD EPYC), summing to 6.0 min.", "r²SCAN+rVV10 single point with band energies, 2 runs (79 atoms, 60 k-points, spin-polarised): 1.8 min (bands at 59 k-points) and 2.6 min (bands at 86 k-points) on 16 vCPUs (AMD EPYC).", "Together these used 5.8 vCPU-hours."]}}